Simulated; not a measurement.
{"formula": "RbNaPuCl6", "space_group": "P-31c", "property": "orbital make-up of the electronic states", "method": {"name": "r²SCAN+U (U = 1 eV on Pu), with Löwdin's projections of the states", "program": "dft", "known_error": "We haven't tested it with a U on an f shell, and without a U another choice of orbitals often changes a share by 10 to 60% of itself, and typically moves a centre by 0.1 eV, or by 0.3 for an early metal's d and 0.7 for a metal's p."}, "notes": ["The DFT code projects the states on free atoms' orbitals, made orthogonal by Löwdin's method, and our own script averages over energy, so counts and shares are approximate.", "A shell's centre is the mean energy of the middle 80% of its filled states, over all its element's atoms, and its marks are the means around their 10% and 90% points. Its count includes its share of the bonds, so a formally empty shell has one too.", "Energies are from the valence-band top, and states are counted down to −12 eV, or −17 for Rb 4p, Pu 6d and Cl 3p. A shell may have gaps between its marks, so its centre is a mean and needn't be a level. Weight in a distant band can pull a mark far out, and the centre too.", "The U lowers the filled states of the shell that it acts on and raises the empty ones, so these figures depend on its size.", "In reality the 5f states of Pu are much changed by spin–orbit coupling and by correlation, which are left out, so their figures are only a rough guide.", "The shares of the highest filled and the lowest empty state are means over any states that are degenerate with them. Those within 0.3 eV can differ, since a flatter band nearby can outweigh that state.", "The rest of the states lies in shells that aren't named, such as most elements' outer s, or in no orbital, as between the atoms. Most metals' empty p shells aren't projected on, so their neighbours' counts and shares take in part of that weight.", "The d shell of Pu is wide enough to take in part of the neighbours' states, so its weight in the filled states can be too high.", "These states are calculated without spin–orbit coupling, which would split Rb 4p.", "The remaining notes are on the crystal's structure and ground state.", "r²SCAN+U can choose the wrong magnetic order, or give one to a crystal that really has none."], "caution": "The crystal's structure or ground state is in some doubt; see the notes after the results.", "structure": {"cell": {"a": 7.108, "c": 14.037}, "sites": [["Rb", "2b", 0, 0, 0], ["Na", "2c", "1/3", "2/3", 0.25], ["Pu", "2d", "2/3", "1/3", 0.25], ["Cl", "12i", 0.0199, 0.3766, 0.6442]], "relaxed_in": "r²SCAN+U (U = 1 eV on Pu)", "starting_structure": "a calculated one from the Alexandria database"}, "values": {"filled_shells": {"Rb 4p": {"electrons_per_atom": 6.0, "centre_eV": -8.5, "lower_mark_eV": -8.5, "upper_mark_eV": -8.5}, "Pu 6d": {"electrons_per_atom": 2.2, "centre_eV": null, "lower_mark_eV": null, "upper_mark_eV": -1.6}, "Pu 5f": {"electrons_per_atom": 4.8, "centre_eV": -1.45, "lower_mark_eV": -2.1, "upper_mark_eV": -0.2}, "Cl 3p": {"electrons_per_atom": 5.4, "centre_eV": -1.24, "lower_mark_eV": -2.3, "upper_mark_eV": -0.4}}, "shares_within_0.3_eV_of_the_valence_band_top_percent": {"Cl 3p": 65, "Pu 5f": 33, "the rest": 2}, "shares_within_0.3_eV_of_the_conduction_band_bottom_percent": {"Pu 5f": 84, "Cl 3p": 14, "the rest": 2}, "shares_of_the_highest_filled_state_percent": {"Cl 3p": 60, "Pu 5f": 38, "the rest": 1}, "shares_of_the_lowest_empty_state_percent": {"Pu 5f": 92, "Cl 3p": 7, "the rest": 1}, "other_spins_edge_below_the_valence_band_top_eV": 0.44, "other_spins_edge_above_the_conduction_band_bottom_eV": 1.06, "top_and_bottom_have_opposite_spins": false}, "ground_state": {"method": "r²SCAN+U", "program": "dft", "energy_above_hull_meV_per_atom": 5, "magnetic_order": "ferromagnetic", "kind_of_order_is_decided_in_this_method": false}, "notes_on_the_results": {"notes": ["Part of Pu 6d lies far down, among the s bands, which pull its lower mark down to −13.5 eV, and can pull its centre too, which comes out at −4.51 eV, so neither is given as a value.", "The highest energy at which Rb 4p holds most of the states is −8.48 eV, and the next band begins 5.90 eV above that.", "The remaining notes are on the crystal's structure and ground state.", "The ground state's moments on plutonium are the spins alone, without the orbital moments that spin–orbit coupling brings. The real moments on plutonium, and their order, may be quite different, or they may vanish.", "The magnetic order is undecided, since the lowest states are too close to rank with confidence. The spins lie 7.1 Å or more apart and hardly couple, so they would be paramagnetic at all but the lowest temperatures.", "An order of the f orbitals strains the crystal by up to 0.8% and shifts atoms by up to 0.07 Å, which is averaged out in the structure that is given.", "The electrons with a U may settle in several states, and this is the lowest that a search found in this cell."]}, "run_times": {"this_property": ["r²SCAN+U single point with density of states (18 atoms, 48 k-points, 324-point k-mesh for the density of states, spin-polarised): 14 min on 16 vCPUs (Intel Xeon)."]}}